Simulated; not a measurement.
{"formula": "Sc2TeS2", "space_group": "Immm", "property": "lattice thermal conductivity", "of": {"temperature_K": 600}, "method": {"name": "the phonons' Boltzmann equation with three-phonon, four-phonon and isotope scattering, and wave-like tunnelling between branches, on forces from r²SCAN+rVV10", "program": "The DFT code, phono3py 4.13 and FourPhonon 1.3, with our own scripts for the force constants", "known_error": "In our test of r²SCAN near 300 K on 7 crystals with such strongly damped phonons, it was typically a factor of 1.4 from the measured value, and mostly too low."}, "notes": ["Te and S are ordered here on sites with like surroundings, over which a real sample may mix them at random. The conductivity is the ordered model's. Scattering by disorder is left out, so the disordered alloy's may be several times lower, above all where it mixes unlike masses.", "The conductivity is a mean over directions, for the perfect lattice as it is at 0 K, whether or not that survives to this temperature.", "The force constants were fitted to the forces in 138 randomly displaced supercells, with Born charges found by perturbation theory with r²SCAN.", "The strongest bonds set the cubic forces' share, which says little of a loosely held atom.", "The carriers' medians are weighted by the heat that each mode carries, and that of the free path needn't be the product of the other two. These medians follow whichever modes still carry the heat, so more scattering can raise them.", "Branches are counted from the lowest at each wavevector.", "The phonons' mesh has 2,850 wavevectors, and a listed mode's share of the heat is that of all its equivalent wavevectors together. The modes nearest Γ also stand for the longer waves that the mesh misses, so their shares, and those of the lowest frequencies, depend on the mesh. The four-phonon rates are sampled at random, so the lifetime and share of a mode that is scattered mostly that way can be far off.", "Tunnelling between branches is in the conductivity, and is left out of the shares of the heat and of the medians.", "The grains' walls are taken to scatter every phonon. The values by axis within one grain have the bulk crystal's tunnelling.", "Wavevectors q are in the reciprocal axes of the conventional cell.", "The values leave out spin–orbit coupling.", "The remaining notes are on the crystal's structure and ground state.", "Without spin–orbit coupling, a narrow gap in r²SCAN+rVV10 of a compound of Sb, Te, Hg or Tl can be too wide as well as too narrow."], "caution": "Some of these results are doubtful; see the notes after them.", "values": {"conductivity_W_per_m_K": 2.9, "conductivity_by_axis_W_per_m_K": {"a": 3.1, "b": 3.6, "c": 2.0}, "isotopically_pure_conductivity_W_per_m_K": 2.9, "conductivity_in_100_nm_grains_W_per_m_K": 2.2, "conductivity_by_axis_within_one_100_nm_grain_W_per_m_K": {"a": 2.4, "b": 2.8, "c": 1.5}, "frequency_below_which_heat_is_carried_in_100_nm_grains_cm-1": {"50%": 88, "90%": 213}, "percent_of_heat_by_the_lowest_three_branches_in_100_nm_grains": 55, "lattice_thermal_diffusivity_mm2_per_s": 1.8, "isochoric_heat_capacity_MJ_per_m3_K": 1.63, "heat_carriers": {"median_free_path_nm": 9.8, "median_speed_km_per_s": 2.7, "median_lifetime_ps": 3.8, "percent_of_heat_capacity_that_carries_half_the_heat": 3.2}, "frequency_below_which_heat_is_carried_cm-1": {"50%": 74, "90%": 199}, "percent_of_heat_by_frequency_cm-1": {"0 to 50": 34, "50 to 100": 36, "100 to 150": 13, "150 to 200": 8, "200 to 250": 3, "250 to 300": 3, "over 300": 4}, "percent_of_heat_by_branch": {"1": 5, "2": 36, "3": 23, "4": 13, "5": 5, "6": 2, "7 to 15": 15}, "modes_that_carry_the_most_heat": [{"branch": 2, "at": "q = (0, 1/15, 0)", "equivalent_wavevectors": 2, "frequency_cm-1": 13, "speed_km_per_s": 3.0, "lifetime_ps": 430, "percent_of_heat": 5.3}, {"branch": 2, "at": "q = (1/19, 0, 1/5)", "equivalent_wavevectors": 4, "frequency_cm-1": 19, "speed_km_per_s": 2.7, "lifetime_ps": 200, "percent_of_heat": 4.1}, {"branch": 3, "at": "q = (1/19, 0, 0)", "equivalent_wavevectors": 2, "frequency_cm-1": 25, "speed_km_per_s": 5.4, "lifetime_ps": 95, "percent_of_heat": 4.0}, {"branch": 1, "at": "q = (0, 1/15, 0)", "equivalent_wavevectors": 2, "frequency_cm-1": 9, "speed_km_per_s": 2.2, "lifetime_ps": 460, "percent_of_heat": 3.2}, {"branch": 3, "at": "q = (0, 0, 1/5)", "equivalent_wavevectors": 2, "frequency_cm-1": 24, "speed_km_per_s": 4.4, "lifetime_ps": 41, "percent_of_heat": 1.5}, {"branch": 2, "at": "q = (1/19, 1/15, 0)", "equivalent_wavevectors": 4, "frequency_cm-1": 22, "speed_km_per_s": 3.0, "lifetime_ps": 41, "percent_of_heat": 0.9}, {"branch": 2, "at": "q = (2/19, 1/15, 2/5)", "equivalent_wavevectors": 8, "frequency_cm-1": 39, "speed_km_per_s": 2.4, "lifetime_ps": 40, "percent_of_heat": 0.9}, {"branch": 2, "at": "q = (2/19, 0, 2/5)", "equivalent_wavevectors": 4, "frequency_cm-1": 37, "speed_km_per_s": 2.4, "lifetime_ps": 59, "percent_of_heat": 0.7}], "heat_capacity_weighted_anharmonic_linewidth_percent_of_frequency": 7.6, "that_linewidth_without_four_phonon_scattering_percent": 2.6, "cubic_forces_at_classical_thermal_displacements_percent_of_harmonic": 25, "four_phonon_percent_of_heat_carrying_phonons_scattering": 25, "tunnelling_percent_of_conductivity": 8}, "structure": {"cell": {"a": 3.9, "b": 5.079, "c": 12.531}, "sites": [["Sc", "4i", 0, 0, 0.1707], ["Te", "2b", 0, 0.5, 0.5], ["S", "4j", 0.5, 0, 0.3044]], "relaxed_in": "r²SCAN+rVV10", "starting_structure": "a calculated one, made by putting other elements into a structure from the Materials Project or the Crystallography Open Database and relaxing it with the learned potential PET-OMat"}, "ground_state": {"method": "r²SCAN+rVV10", "program": "dft", "energy_above_hull_meV_per_atom": 25, "magnetic_order": "none"}, "notes_on_the_results": {"notes": ["The conductivity would be 71% higher without four-phonon scattering, and 1% higher in the relaxation-time approximation. The rise without four-phonon scattering is more than those collisions' share suggests, partly since it rests on modes with little other scattering, which are sampled coarsely.", "Our own correction for the longest sound waves, which phono3py's mesh samples poorly, gives 8% of the conductivity.", "Tunnelling isn't calculated again for the mean values without four-phonon scattering, with one isotope of each element and in grains, but is held at 0.22 W/(m K).", "By the fitted force constants, the lowest optical mode at Γ is 53 cm⁻¹, moving the atoms mostly along b, with 55% of its kinetic energy on Te, 29% on Sc and 16% on S; and the lowest mode of the waves that double the cell, at q = (1/2, 1/2, 0), is 23 cm⁻¹, moving the atoms mostly along b, with 100% of its kinetic energy on Te. Under 40 cm⁻¹ the fit can be off by tens of cm⁻¹, and can hide a weak instability.", "At 600 K its phonons are strongly damped. Heat then also shifts their frequencies, which is left out, and can change the value by a third or more.", "A separate calculation of its harmonic spectrum, by frozen waves, found no imaginary mode at its own wavevectors."]}, "run_times": {"this_property": ["Drawing of randomly displaced supercells: 1 s on 4 vCPUs (Intel Xeon).", "r²SCAN+rVV10 single point, 58 runs: from 6 s (20 atoms, 20 k-points) to 29 s (30 atoms, 3×3×3 k-mesh) on 16 vCPUs (AMD EPYC), summing to 12 min.", "r²SCAN+rVV10 single point, 84 runs: from 13 s (20 atoms, 12 k-points) to 30 s (30 atoms, 2×2×2 k-mesh) on 4 vCPUs (AMD EPYC), summing to 29 min.", "r²SCAN DFPT permittivity and Born charges with their ground state (5 atoms, 144 k-points, 576-point k-mesh for the density and further k-points of its own for the field's response): 72 s on 4 vCPUs (AMD EPYC).", "phono3py and FourPhonon, phonon Boltzmann transport with three-phonon scattering and randomly sampled four-phonon processes, after a fit of force constants to given forces (5 atoms, 2,850 three-phonon q-points): 7.5 min on 16 vCPUs (AMD EPYC).", "Together these used 7.1 vCPU-hours."]}}